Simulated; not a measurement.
{"formula": "Sc2CO", "space_group": "C2/c", "property": "optical response and colour of a metal", "method": {"name": "r²SCAN", "program": "dft", "known_error": "In our tests on 21 metals, its reflectance near 633 nm missed the measured one by 4 percentage points in the median, but by 19 to 28 in copper, TiN and AuAl₂, and in an earlier test by 38 in VN."}, "notes": ["The spectrum is that of independent particles, without local fields or spin–orbit coupling. The free electrons' damping isn't calculated, but taken as 0.1 eV. The transitions between bands are smeared by 0.1 eV, and their lifetimes, which would smooth peaks and dips, are left out.", "A reflectance is a flat surface's at normal incidence, and the colour is that of its mirror reflection in daylight. They and ε are means over polarisations. The film is free-standing and has that mean ε, and the sunlight is AM1.5G. The sphere is far smaller than the wavelength, and a value for a range is a mean over photon energy."], "caution": "The crystal's structure or ground state is in some doubt; see the notes after the results.", "values": {"unscreened_plasma_energy_of_free_electrons_eV": null, "polarisation_of_plasmon_and_onset": "none, as they are those of the mean ε", "lowest_plasmon_eV": null, "interband_onset_eV": null, "reflectance_percent": {"450 nm": 29, "550 nm": 33, "633 nm": 32, "650 nm": 32}, "permittivity_at_633_nm": {"ε1": 7.9, "ε2": 7.6}, "interband_ε2": {"0.5 eV": 6.4, "0.75 eV": 8.5, "1 eV": 9.9, "1.25 eV": 9.1, "1.5 eV": 8.3, "2 eV": 7.6, "3 eV": 5.9, "5 eV": 7.7}, "colour_CIELAB": {"L*": 64, "a*": -3, "b*": 4, "C*": 5}, "sunlight_absorbed_by_an_opaque_piece_percent": 66, "daylight_through_a_10_nm_film_percent": 46, "width_of_hyperbolic_range_eV": 0.0, "absorption_of_a_small_sphere_in_water_um2_per_um3": {"400 to 700 nm": 13, "700 to 1350 nm": 5.2}, "mean_interband_ε2_from_800_to_2500_nm": 8.7}, "structure": {"cell": {"a": 6.452, "b": 12.893, "c": 5.606, "beta": 125.05}, "sites": [["Sc", "8f", 0.24, 0.0627, 0.2402], ["Sc", "8f", 0.2448, 0.1877, 0.74], ["C", "4e", 0, 0.1889, 0.25], ["C", "4e", 0, 0.9361, 0.25], ["O", "4e", 0, 0.4391, 0.25], ["O", "4e", 0, 0.686, 0.25]], "relaxed_in": "r²SCAN", "starting_structure": "a calculated one from the Alexandria database"}, "ground_state": {"method": "r²SCAN", "program": "dft", "energy_above_hull_meV_per_atom": 11, "magnetic_order": "none"}, "notes_on_the_results": {"notes": ["In this method it is a semimetal, whose few free carriers depend on how the Fermi level is smeared. Their plasma energy comes out about 0.7 eV (0.8 at 18° from c, 0.7 along b and 0.6 at 17° from a), which is too rough to count as a value, and the plasmon gets none either.", "Up to 8 eV, the mean ε₂ of the transitions between bands has local peaks of 9.8 at 1.0 eV and 8.2 at 5.5 eV. It is already over 1 at 0.3 eV, the lowest energy that is looked at, so no onset is given.", "At 633 nm, depending on the polarisation, the reflectance runs from 30 to 34%, a contrast of 4 points.", "The absorption of a small sphere of it in water has no strong, clear peak between 0.5 and 5 eV, but rises to 32 μm² per μm³ by 5 eV. The sphere's plasmon needs ε₁ near −3.5 and a small ε₂.", "From 6.31 eV to 7.78 eV, ε₁ is negative for one polarisation and positive for another. But to count as hyperbolic it has to be larger in size than ε₂ in both, and no such range is 0.05 eV wide. Within that stretch it comes nearest at 6.84 eV, where ε is −0.45 + 4.9i along b and 0.57 + 5.0i at 21° from a.", "The remaining notes are on the crystal's structure and ground state.", "The crystal lies 11 meV per atom above another structure of this formula, one from our own calculations in space group I4_1/amd.", "The ground state's bands, in r²SCAN, touch or overlap only slightly, and that functional can close a real gap."]}, "run_times": {"this_property": ["r²SCAN single point with independent-particle optics (16 atoms, 320 k-points, 168 bands, k·p interpolation between the k-points): 54 s on 16 vCPUs (AMD EPYC)."]}}